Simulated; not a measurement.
{"reaction": "[WOCl4]2 → 2 WOCl4", "what": "Splitting the dimer of tetrachlorooxotungsten, in the gas", "about": "Each species is calculated as one uncharged molecule in vacuum, in its lowest form found, whatever its form in a real solid, liquid or vapour. Molecules are chosen to fill series, and some have never been made.", "method": {"program": "The DFT code, in Gaussian basis sets, with all electrons and scalar relativity (X2C).", "structures": "Shapes, conformers and spins were searched with the learned potential OrbMol-v2. The lowest few of each spin were then relaxed in PBE0-D3(BJ), which also gave the harmonic vibrations. That used x2c-TZVPPall on C and H, and the energies' basis on other atoms.", "energies": "Single points on those structures, each with a search for lower electronic states, in x2c-TZVPPall (quadruple zeta from K on) with added diffuse functions, and with no counterpoise correction. Open shells are unrestricted, and so is a singlet where that lowers it. Each species has the spin that is lowest in ωB97M-V, which is the main method. ωB97M(2) is a double hybrid.", "CCSD(T)": "On restricted Hartree–Fock orbitals, in x2c-TZVPPall, plus MP2's change on going to x2c-QZVPPall with added diffuse functions. Hf to Hg instead have cc-pwCVTZ-PP and cc-pwCVQZ-PP, with core potentials. The valence is correlated, with any shells just under it, and the rest is frozen. It isn't extrapolated to a complete basis.", "thermal_terms": "An ideal gas at 1 bar, of rigid rotors with PBE0-D3(BJ)'s unscaled harmonic vibrations. The entropy of modes under about 100 cm⁻¹ is damped by Grimme's formula. Only one conformer counts, so entropies and free energies of floppy molecules are rough. All the methods share these terms, and the spin–orbit shift.", "charges_and_bond_orders": "Intrinsic charges and spin populations come from the DFT code's own form of intrinsic atomic orbitals, and bond orders are Wiberg–Mayer indices in similar orbitals.", "spin_orbit_coupling": "Its shift is that of self-consistent two-component PBE0, in a triple-zeta basis with spin–orbit core potentials on heavy atoms. A light degenerate radical has its first-order lowering instead, and a free F, Cl or Br atom has its hydride's shift plus that lowering (an atom's from the DFT code's built-in PBE atom)."}, "check_against_measurements": "This reaction counts as unchecked, as the check had too few cases like it. On 20 measured enthalpies of splitting dimers (halides of Li, Na, K, Al, Ga, In, Sn and Fe, and Al2Me6), ωB97M-V is off by a mean of 5 kJ/mol (3.1%), and passes the marks that were set beforehand.", "check_of_the_search": "Of 139 random reactions that were searched again, with 2.5 times the effort and other random starts, 0 of 263 species and 2 of 32 saddles came out over 4 kJ/mol lower. The largest fall in a barrier was 41 kJ/mol (13%). The reaction enthalpies moved by a mean of 0.1 kJ/mol (0.04%). That leaves out 1 whose repeat hadn't ended.", "products_less_reactants": {"enthalpy_at_298_K_kJ_per_mol": {"ωB97M-V": 43.3, "PBE0-D3(BJ)": 39.1, "r²SCAN-D4": 33.5, "ωB97M(2)": 53.2, "CCSD(T)": 45.2}, "agreement": "The 5 values agree on its sign. They span 20 kJ/mol, or 45% of ωB97M-V's.", "its_parts_kJ_per_mol": {"ωB97M-V electronic energy": 48.8, "spin–orbit shift": -0.5, "PBE0-D3(BJ) zero-point energy": -2.7, "heating to 298 K": -2.3}, "PBE0-D3(BJ)_entropy_at_298_K_J_per_mol_K": 179, "ωB97M-V_Gibbs_energy_at_1_bar_kJ_per_mol": {"298 K": -10, "500 K": -49, "700 K": -88}, "D3(BJ)_dispersion's_part_of_PBE0's_value_kJ_per_mol": 35.8}, "ceilings_on_the_rate": {"method": "A rough ceiling, as no path was searched: the equilibrium constant, times the rate at which the two products would rejoin if every collision of hard spheres 5 Å across did so, and at most kT/h. A barrier to rejoining, a change of spin or the need to line up makes the real rate lower, perhaps by powers of ten. It's the forward rate alone, in the high-pressure limit, so a small molecule at a reactor's pressure can be far slower, and a surface far faster. The rates aren't checked against measurements, and an error of 10 kJ/mol changes one 8-fold at 300 °C. The methods share their entropies, whose error can be tenfold too, and isn't in the spread.", "200 °C": {"log10_of_the_rate_per_s": {"ωB97M-V": 13.0, "PBE0-D3(BJ)": 13.0, "r²SCAN-D4": 13.0, "ωB97M(2)": 12.9, "CCSD(T)": 13.0}, "spread_across_methods_in_powers_of_ten": 0.1, "at the cap that kT/h sets": ["ωB97M-V", "PBE0-D3(BJ)", "r²SCAN-D4", "CCSD(T)"]}, "300 °C": "In every method it's at the cap that kT/h sets, 10^13.1 per s, so the energies don't limit it.", "400 °C": "In every method it's at the cap that kT/h sets, 10^13.1 per s, so the energies don't limit it."}, "species": [{"species": "[WOCl4]2", "name": "tetrachlorooxotungsten dimer", "formula": "Cl8O2W2", "spin": "singlet", "starts_relaxed": {"by the learned potential": 48, "by DFT, until clearly higher": 4}, "in_PBE0-D3(BJ)": {"bonds_to_the_centre": [{"ligand": "O", "count": 2, "distances_Å": {"W–O": 1.661}, "bond_order": 2.01, "relaxed_force_constant_N_per_m": 1020, "ligand's_intrinsic_charge_e": -0.38}, {"ligand": "Cl", "count": 6, "distances_Å": {"W–Cl": 2.268}, "bond_order": 0.92, "relaxed_force_constant_N_per_m": 247, "ligand's_intrinsic_charge_e": -0.26}, {"ligand": "Cl", "count": 2, "binds": "bridging", "distances_Å": {"W–Cl": [2.356, 3.01]}, "sum_of_those_bonds'_orders": 0.83, "ligand's_intrinsic_charge_e": -0.34}], "angles_degrees": {"Cl–W–Cl": [77, 79, 80, 81, 87, 89, 158, 159], "Cl–W–O": [100, 103, 177]}, "distance_between_the_centres_Å": 4.223, "bond_order_between_the_centres": 0.0, "centre's_charge_e": {"intrinsic": 1.51, "Bader": 2.67}, "dipole_moment_D": 0.01, "highest_filled_level_eV": -9.07, "orbital_gap_eV": 4.07, "zero_point_energy_kJ_per_mol": 49.1, "entropy_at_298_K_J_per_mol_K": 588, "strongest_harmonic_infrared_bands_[cm⁻¹,km/mol]": [[134, 34], [374, 204], [400, 233], [408, 48], [1091, 242]], "atoms_Å": "W 0.000 0.000 0.000; O -0.914 -0.506 1.291; Cl -0.632 -1.428 -1.645; Cl -1.377 1.585 -0.882; Cl 1.884 -1.239 0.317; Cl 1.725 1.043 -2.235; W 2.894 2.822 -1.224; O 3.807 3.328 -2.515; Cl 3.526 4.249 0.422; Cl 4.270 1.237 -0.342; Cl 1.010 4.061 -1.540; Cl 1.168 1.778 1.011"}}, {"species": "WOCl4", "name": "tetrachlorooxotungsten", "formula": "Cl4OW", "spin": "singlet", "starts_relaxed": {"by the learned potential": 16, "by DFT, until clearly higher": 3}, "in_PBE0-D3(BJ)": {"bonds_to_the_centre": [{"ligand": "O", "count": 1, "distances_Å": {"W–O": 1.662}, "bond_order": 1.98, "relaxed_force_constant_N_per_m": 1019, "ligand's_intrinsic_charge_e": -0.4}, {"ligand": "Cl", "count": 4, "distances_Å": {"W–Cl": 2.281}, "bond_order": 0.89, "relaxed_force_constant_N_per_m": 235, "ligand's_intrinsic_charge_e": -0.28}], "angles_degrees": {"Cl–W–Cl": [87, 152], "Cl–W–O": [104]}, "centre's_charge_e": {"intrinsic": 1.54, "Bader": 2.67}, "dipole_moment_D": 0.58, "highest_filled_level_eV": -8.94, "orbital_gap_eV": 4.01, "zero_point_energy_kJ_per_mol": 23.2, "entropy_at_298_K_J_per_mol_K": 383, "strongest_harmonic_infrared_bands_[cm⁻¹,km/mol]": [[154, 31], [264, 3], [391, 299], [411, 6], [1092, 89]], "atoms_Å": "W 0.000 0.000 0.000; O -0.677 -0.722 1.335; Cl -1.793 0.533 -1.306; Cl 0.365 -1.734 -1.436; Cl 2.242 -0.050 0.422; Cl 0.086 2.213 0.551"}}], "notes_on_the_results": {"remarks": ["The dimer is bridged by 2 Cl."]}, "run_times": ["search over shapes, conformers and spins, with the learned potential OrbMol-v2, 2 runs (6 to 12 atoms): 18 to 134 s each on 4 vCPUs (AMD EPYC).", "PBE0-D3(BJ) relaxations and vibrations, in the DFT code (12 atoms): 1,013 s on 16 vCPUs (AMD EPYC).", "single points in four functionals, with PBE0's charges and bond orders, in the DFT code (12 atoms): 407 s on 16 vCPUs (Intel Xeon).", "PBE0-D3(BJ) relaxations and vibrations, in the DFT code (6 atoms): 598 s on 4 vCPUs (AMD EPYC).", "single points in four functionals, with PBE0's charges and bond orders, in the DFT code (6 atoms): 90 s on 4 vCPUs (AMD EPYC).", "PBE0 single points without and with spin–orbit coupling, in the DFT code (12 atoms): 54 s on 8 vCPUs (AMD EPYC).", "CCSD(T) in a triple-zeta basis, and MP2 in a quadruple-zeta one, in the DFT code (12 atoms): 62 s on one H200.", "PBE0 single points without and with spin–orbit coupling, in the DFT code (6 atoms): 12 s on 4 vCPUs (AMD EPYC).", "CCSD(T) in a triple-zeta basis, and MP2 in a quadruple-zeta one, in the DFT code (6 atoms): 43 s on 16 vCPUs (AMD EPYC)."]}